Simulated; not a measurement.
{"series": "Nb on Sc's site in different crystals", "what_changes": "the host, in order of its band gap", "about": "These values are gathered from the members' own records, and the series may have further members that aren't given here. A pair of members is compared in the methods that have both. The methods disagree on it if two put it in opposite orders, each by more than any stated margin, and it's otherwise too close to tell if one is within that margin. Signs are counted likewise. A percentage is null where the mean size is within the margin. Agreement between methods doesn't show that they're right.", "quantities": [{"quantity": "the donor level, at which it stops being positive, in eV below the conduction-band bottom", "methods_and_checks": ["Each member is one guest atom in a supercell at one k-point, corrected for the cell's size, and usually by a larger cell in r²SCAN, which in narrow gaps has four. With VASP its structures were searched for in PBEsol and relaxed in r²SCAN, with rVV10 where that is named. The hybrids HSE06 and DD-RSH-CAM, in our DFT code, start mainly from those and from each other's, and r²SCAN's levels are set against HSE06's band edges, so the three aren't independent. Spin–orbit coupling is left out. Where an element has several sites, members may be on different ones. A value that isn't settled is left out, and the members' own records have further doubts. On 104 measured levels r²SCAN was 14% of the gap off on average, which passed our mark. It missed on 3d metals on a site and in Ge. On 105 measured levels HSE06 was 13% of the gap off on average, which passed our mark. It missed on 3d metals on a site, on interstitials and in Ge. On 98 measured levels DD-RSH-CAM was 16% of the gap off on average, which passed our mark. It missed on 3d metals on a site, on interstitials, in Ge, on single acceptors, on interstitial hydrogen and on 3d metals. The tests of the method as it's run here weren't blind: the calculation, and our rules for which values count, were refined after results on those cases had been seen, though nothing was fitted to them. In earlier blind tests against measurement, all three passed our mark on hydrogen and missed it on single donors, and r²SCAN passed it on 3d metals and missed it on single acceptors. A level in the gap is never negative, so the tally of signs says nothing here."], "members": [{"member": "Sc2O3 (Ia-3)", "r²SCAN": 1.25, "HSE06": 1.25, "DD-RSH-CAM": 2.03}, {"member": "ScAl7N8 (Cm)", "r²SCAN": 1.46, "HSE06": 1.55, "DD-RSH-CAM": 1.74}], "agreement": {"margin": 0.05, "all methods": {"on_each_member's_sign": {"agree": 2, "disagree": 0}, "on_each_pair's_order": {"agree": 0, "disagree": 1}}, "HSE06 against r²SCAN": {"on_each_member's_sign": {"agree": 2, "disagree": 0}, "on_each_pair's_order": {"agree": 1, "disagree": 0}, "mean_difference": 0.045, "mean_absolute_difference_as_percent_of_the_mean_size": 3.3, "mean_absolute_difference_in_changes_between_members_as_percent_of_their_mean_size": 42.9}, "DD-RSH-CAM against r²SCAN": {"on_each_member's_sign": {"agree": 2, "disagree": 0}, "on_each_pair's_order": {"agree": 0, "disagree": 1}, "mean_difference": 0.53, "mean_absolute_difference_as_percent_of_the_mean_size": 39.1, "mean_absolute_difference_in_changes_between_members_as_percent_of_their_mean_size": 238.1}}}, {"quantity": "the acceptor level, at which it turns negative, in eV above the valence-band top", "methods_and_checks": ["Each member is one guest atom in a supercell at one k-point, corrected for the cell's size, and usually by a larger cell in r²SCAN, which in narrow gaps has four. With VASP its structures were searched for in PBEsol and relaxed in r²SCAN, with rVV10 where that is named. The hybrids HSE06 and DD-RSH-CAM, in our DFT code, start mainly from those and from each other's, and r²SCAN's levels are set against HSE06's band edges, so the three aren't independent. Spin–orbit coupling is left out. Where an element has several sites, members may be on different ones. A value that isn't settled is left out, and the members' own records have further doubts. On 104 measured levels r²SCAN was 14% of the gap off on average, which passed our mark. It missed on 3d metals on a site and in Ge. On 105 measured levels HSE06 was 13% of the gap off on average, which passed our mark. It missed on 3d metals on a site, on interstitials and in Ge. On 98 measured levels DD-RSH-CAM was 16% of the gap off on average, which passed our mark. It missed on 3d metals on a site, on interstitials, in Ge, on single acceptors, on interstitial hydrogen and on 3d metals. The tests of the method as it's run here weren't blind: the calculation, and our rules for which values count, were refined after results on those cases had been seen, though nothing was fitted to them. In earlier blind tests against measurement, all three passed our mark on hydrogen and missed it on single donors, and r²SCAN passed it on 3d metals and missed it on single acceptors. A level in the gap is never negative, so the tally of signs says nothing here."], "members": [{"member": "Sc2O3 (Ia-3)", "r²SCAN": 4.87, "HSE06": 5.03, "DD-RSH-CAM": 5.9}, {"member": "ScAl7N8 (Cm)", "r²SCAN": 5.16, "HSE06": 5.14, "DD-RSH-CAM": 5.68}], "agreement": {"margin": 0.05, "all methods": {"on_each_member's_sign": {"agree": 2, "disagree": 0}, "on_each_pair's_order": {"agree": 0, "disagree": 1}}, "HSE06 against r²SCAN": {"on_each_member's_sign": {"agree": 2, "disagree": 0}, "on_each_pair's_order": {"agree": 1, "disagree": 0}, "mean_difference": 0.07, "mean_absolute_difference_as_percent_of_the_mean_size": 1.8, "mean_absolute_difference_in_changes_between_members_as_percent_of_their_mean_size": 62.1}, "DD-RSH-CAM against r²SCAN": {"on_each_member's_sign": {"agree": 2, "disagree": 0}, "on_each_pair's_order": {"agree": 0, "disagree": 1}, "mean_difference": 0.775, "mean_absolute_difference_as_percent_of_the_mean_size": 15.5, "mean_absolute_difference_in_changes_between_members_as_percent_of_their_mean_size": 175.9}}}, {"quantity": "formation energy from the elements at 0 K, with the Fermi level in mid-gap, in eV", "methods_and_checks": ["The guest comes from its element at 0 K, and any atom that it replaces returns to its own, so no compound limits their chemical potentials. The Fermi level is in the middle of HSE06's gap, and each method has its own lowest charge there. The elements have r²SCAN's structures and magnetic orders in each method, but for weak moments and moves worth under 0.05 eV, and any change that r²SCAN found in a larger supercell is added in each. Unless it's noted otherwise, the r²SCAN and rev-vdW-DF2 values are VASP's, shifted by our DFT code's difference from it on single points in r²SCAN. The HSE06 value comes from the same code and supercells as its levels, with no dispersion forces. The rev-vdW-DF2 value comes from single points in VASP on r²SCAN's structures and spins, at each charge within 0.5 eV of the lowest in r²SCAN. HSE06's and rev-vdW-DF2's formation energies haven't been checked against measurements."], "members": [{"member": "Sc2O3 (Ia-3)", "note": "HSE06's value rests on elemental Nb and Sc, and a hybrid is poorly suited to a metal with partly filled d bands.", "r²SCAN": 1.95, "HSE06": 1.86, "rev-vdW-DF2": 2.19}, {"member": "ScAl7N8 (Cm)", "note": "HSE06's value rests on elemental Nb and Sc, and a hybrid is poorly suited to a metal with partly filled d bands.", "r²SCAN": 2.21, "HSE06": 2.33, "rev-vdW-DF2": 2.4}], "agreement": {"margin": 0.1, "all methods": {"on_each_member's_sign": {"agree": 2, "disagree": 0}, "on_each_pair's_order": {"agree": 1, "disagree": 0}}, "HSE06 against r²SCAN": {"on_each_member's_sign": {"agree": 2, "disagree": 0}, "on_each_pair's_order": {"agree": 1, "disagree": 0}, "mean_difference": 0.015, "mean_absolute_difference_as_percent_of_the_mean_size": 5.0, "mean_absolute_difference_in_changes_between_members_as_percent_of_their_mean_size": 80.8}, "rev-vdW-DF2 against r²SCAN": {"on_each_member's_sign": {"agree": 2, "disagree": 0}, "on_each_pair's_order": {"agree": 1, "disagree": 0}, "mean_difference": 0.215, "mean_absolute_difference_as_percent_of_the_mean_size": 10.3, "mean_absolute_difference_in_changes_between_members_as_percent_of_their_mean_size": 19.2}}}]}